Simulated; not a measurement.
{"formula": "NaLi3Si6", "space_group": "Pnma", "property": "effective masses", "method": {"name": "r²SCAN without spin–orbit coupling or phonons, as the bare bands' conductivity masses, averaged over each edge's carriers at 300 K", "program": "The DFT code and BoltzTraP2 26.3.1"}, "notes": ["A carrier's mass is the harmonic mean over directions.", "The distance to the next band is the least at one k-point, among the states within 0.1 eV of the edge.", "Coordinates of k are in the reciprocal axes of the conventional cell."], "caution": "Some of these results are doubtful; see the notes after them.", "values": {"electron_mass_mₑ": 0.88, "electron_masses_by_direction_mₑ": {"along b": 0.61, "along c": 0.83, "along a": 1.8}, "electron_density_of_states_mass_mₑ": 2.1, "effective_density_of_conduction_states_at_300_K_per_cm3": 7.5e+19, "conduction_bottom_at": "near k = (0, 0.37, 0)", "distance_to_the_next_conduction_band_eV": 0.0, "hole_mass_mₑ": 0.53, "hole_masses_by_direction_mₑ": {"along a": 0.32, "along c": 0.55, "along b": 1.5}, "hole_density_of_states_mass_mₑ": 0.73, "effective_density_of_valence_states_at_300_K_per_cm3": 1.6e+19, "valence_top_at": "Γ", "distance_to_the_next_valence_band_eV": 0.55}, "structure": {"cell": {"a": 17.921, "b": 3.793, "c": 10.296}, "sites": [["Na", "4c", 0.0762, 0.25, 0.2494], ["Li", "4c", 0.028, 0.25, 0.5915], ["Li", "4c", 0.1873, 0.25, 0.9365], ["Li", "4c", 0.4323, 0.25, 0.5145], ["Si", "4c", 0.0547, 0.25, 0.8334], ["Si", "4c", 0.1959, 0.25, 0.4758], ["Si", "4c", 0.2488, 0.25, 0.2576], ["Si", "4c", 0.2944, 0.25, 0.64], ["Si", "4c", 0.3822, 0.25, 0.0039], ["Si", "4c", 0.3829, 0.25, 0.2416]], "relaxed_in": "r²SCAN", "starting_structure": "a calculated one from the Materials Project"}, "ground_state": {"method": "r²SCAN", "program": "dft", "energy_above_hull_meV_per_atom": 0, "magnetic_order": "none"}, "notes_on_the_results": {"notes": ["The gap of these bands, 0.27 eV, is well under HSE06's with spin–orbit coupling, 0.47, so their edges may be other states than the real ones, or have other shapes.", "The remaining notes are on the crystal's structure and ground state.", "In r²SCAN, a gap as narrow as this crystal's is often half the real one, or less."], "on_the_method": {"known_error": "These bands' gap is far from HSE06's, which our tests don't cover, and a light band's mass can then be off by a factor of two or more."}}, "run_times": {"this_property": ["r²SCAN single point with band energies, 7 runs (40 atoms, 32 k-points): from 11 s (bands at 1 k-point) to 65 s (bands at 253 k-points) on 16 vCPUs (AMD EPYC), summing to 5.1 min.", "BoltzTraP2, band interpolation and Boltzmann transport (40 atoms, 6 bands, 641 irreducible k-points): 12 s on 4 vCPUs (AMD EPYC).", "Together these used 82 vCPU-minutes."]}}